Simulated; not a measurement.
{"formula": "EuSnF7", "space_group": "P2_1", "property": "phonon spectrum", "method": {"name": "harmonic phonons by finite displacements in r²SCAN", "program": "The DFT code for the forces and phonopy 4.13 for the interpolation, with our own scripts for the force constants and sums", "known_error": "In our tests of r²SCAN on magnetic insulators, mostly with a U, the highest optical frequency at Γ, without any longitudinal shift, was typically 1% from the measured one and at worst 35% (17 crystals), and the entropy, which lacks the spins' part, up to 22% too low (4)."}, "notes": ["The force constants are from frozen waves at 8 distinct wavevectors, on a superlattice that is at least 11 Å across.", "The LO–TO splitting is from Born charges and ε∞ found by perturbation theory with PBEsol+U, on the crystal as relaxed in PBEsol+U, with a U of 8.8 eV on Eu, so the longitudinal modes and the highest frequency are less sure than the rest.", "The optical frequencies at Γ are without the shift of the longitudinal modes.", "The sums over the modes are given whether or not the crystal survives to each temperature, and leave out anharmonicity, thermal expansion and the spins' part.", "An instability between the calculated wavevectors could be missed, as could a weak one to a uniform strain.", "The Debye temperature is that of a Debye spectrum with the same mean frequency, and can lie far from the usual one, which rests on the sound waves.", "The dispersion's lines are in the reciprocal axes of the conventional cell, and run from Γ up to the wave that doubles the primitive cell. A point with * is interpolated, which is least sure for the lowest branches, and can make a real mode imaginary. At ζ = 0 the longitudinal modes have their shift for that direction.", "Wavevectors q are in the reciprocal axes of the conventional cell.", "The values leave out spin–orbit coupling.", "The remaining notes are on the crystal's structure and ground state.", "A real form can lie above another if it is made at high pressure or temperature. DFT can also misrank two forms, as r²SCAN puts rutile above anatase, and hcp Co above bcc.", "r²SCAN puts Eu's filled 4f levels too high, which narrows the gap of a compound of divalent Eu or closes it, and its volume can be 5% too small. It also binds trivalent Eu too weakly, by about 0.6 eV for each Eu atom beyond its usual error, in our test against measurement.", "Beside the open 4f shell of trivalent Ce, Eu or Yb, the gap in r²SCAN usually opens at the 4f levels, and was 4 to 8 times too narrow in our tests on five oxides.", "With spin–orbit coupling a gap in r²SCAN is usually too narrow, so it needn't be nearer the real one than the gap without.", "r²SCAN can choose the wrong magnetic order, or give one to a crystal that really has none."], "caution": "The crystal's structure or ground state is in some doubt; see the notes after the results.", "values": {"has_imaginary_modes": false, "highest_frequency_cm-1": 645, "optical_frequencies_at_gamma_cm-1": [37, 42, 62, 70, 72, 79, 111, 116, 130, 134, 139, 146, 149, 152, 154, 156, 159, 163, 170, 177, 182, 187, 194, 194, 220, 230, 238, 242, 246, 250, 259, 264, 276, 277, 284, 302, 302, 373, 423, 456, 468, 471, 534, 534, 548, 554, 556, 561, 576, 612, 629], "highest_longitudinal_frequency_at_gamma_cm-1": 636, "frequencies_at_zone_boundary_cm-1": {"q = (0, 0, 1/2)": [32, 37, 38, 42, 56, 64, 75, 88, 106, 109, 111, 119, 123, 131, 139, 140, 151, 153, 159, 160, 169, 175, 179, 192, 197, 197, 211, 214, 232, 245, 250, 250, 251, 258, 264, 274, 287, 288, 292, 307, 374, 438, 466, 468, 493, 498, 534, 534, 556, 557, 598, 613, 629, 629], "q = (1/2, 0, 0)": [34, 42, 58, 73, 83, 84, 89, 92, 102, 108, 111, 116, 129, 135, 135, 139, 145, 152, 162, 167, 169, 177, 185, 186, 196, 200, 209, 211, 227, 232, 236, 243, 248, 266, 274, 274, 283, 290, 296, 304, 373, 433, 463, 466, 480, 481, 542, 544, 555, 557, 605, 612, 629, 636], "q = (1/2, 0, 1/2)": [39, 50, 75, 80, 83, 84, 88, 98, 109, 110, 118, 119, 122, 123, 132, 139, 148, 153, 154, 167, 174, 175, 186, 195, 196, 202, 205, 213, 229, 229, 233, 243, 258, 262, 266, 271, 284, 290, 296, 306, 373, 437, 461, 464, 476, 478, 536, 537, 549, 551, 608, 620, 632, 645], "q = (1/2, 1/2, 0)": [43, 43, 63, 63, 69, 69, 93, 93, 104, 104, 127, 127, 135, 135, 141, 141, 150, 150, 156, 156, 167, 167, 178, 178, 198, 198, 206, 206, 214, 214, 251, 251, 261, 261, 275, 275, 291, 291, 307, 307, 403, 403, 461, 461, 534, 534, 549, 549, 557, 557, 572, 572, 616, 616], "q = (1/2, 1/2, 1/2)": [62, 62, 65, 65, 88, 88, 94, 94, 108, 108, 116, 116, 126, 126, 141, 141, 150, 150, 159, 159, 168, 168, 183, 183, 198, 198, 207, 207, 220, 220, 242, 242, 257, 257, 281, 281, 290, 290, 303, 303, 403, 403, 470, 470, 511, 511, 535, 535, 557, 557, 598, 598, 618, 618], "q = (0, 1/2, 0)": [63, 63, 81, 81, 92, 92, 98, 98, 112, 112, 115, 115, 124, 124, 139, 139, 153, 153, 161, 161, 172, 172, 176, 176, 197, 197, 211, 211, 231, 231, 241, 241, 256, 256, 272, 272, 287, 287, 297, 297, 412, 412, 468, 468, 481, 481, 542, 542, 556, 556, 610, 610, 625, 625], "q = (0, 1/2, 1/2)": [71, 71, 88, 88, 93, 93, 100, 100, 111, 111, 112, 112, 128, 128, 138, 138, 150, 150, 160, 160, 170, 170, 185, 185, 193, 193, 215, 215, 234, 234, 244, 244, 250, 250, 265, 265, 285, 285, 301, 301, 413, 413, 466, 466, 479, 479, 536, 536, 550, 550, 611, 611, 636, 636]}, "dispersion_cm-1": {"(ζ, 0, 0)": {"ζ = 0": [0, 0, 0, 37, 43, 62, 70, 72, 80, 111, 116, 130, 134, 139, 146, 149, 152, 154, 157, 159, 165, 177, 182, 185, 187, 194, 215, 224, 230, 242, 244, 250, 251, 259, 276, 276, 277, 284, 302, 305, 373, 431, 456, 468, 471, 533, 539, 550, 554, 561, 574, 607, 629, 636], "ζ = 1/4*": [26, 35, 43, 52, 65, 76, 80, 87, 88, 100, 114, 125, 130, 136, 143, 147, 153, 154, 159, 163, 164, 180, 181, 186, 192, 195, 209, 225, 229, 231, 241, 246, 251, 266, 272, 273, 282, 288, 300, 305, 373, 432, 459, 466, 471, 510, 541, 544, 554, 558, 597, 608, 627, 638], "ζ = 1/2": [34, 42, 58, 73, 83, 84, 89, 92, 102, 108, 111, 116, 129, 135, 135, 139, 145, 152, 162, 167, 169, 177, 185, 186, 196, 200, 209, 211, 227, 232, 236, 243, 248, 266, 274, 274, 283, 290, 296, 304, 373, 433, 463, 466, 480, 481, 542, 544, 555, 557, 605, 612, 629, 636]}, "(0, ζ, 0)": {"ζ = 0": [0, 0, 0, 38, 42, 62, 70, 72, 79, 111, 118, 130, 136, 139, 147, 150, 152, 156, 159, 163, 166, 170, 177, 187, 193, 194, 211, 220, 231, 238, 246, 251, 253, 263, 264, 276, 277, 285, 302, 304, 395, 423, 456, 468, 472, 534, 545, 548, 556, 560, 576, 612, 621, 634], "ζ = 1/4*": [35, 45, 53, 65, 67, 78, 84, 88, 92, 110, 119, 123, 132, 138, 141, 148, 149, 157, 160, 162, 165, 170, 177, 181, 198, 200, 208, 218, 230, 231, 241, 248, 249, 266, 268, 270, 282, 288, 300, 301, 400, 421, 459, 470, 475, 505, 543, 546, 555, 559, 598, 613, 617, 633], "ζ = 1/2": [63, 63, 81, 81, 92, 92, 98, 98, 112, 112, 115, 115, 124, 124, 139, 139, 153, 153, 161, 161, 172, 172, 176, 176, 197, 197, 211, 211, 231, 231, 241, 241, 256, 256, 272, 272, 287, 287, 297, 297, 412, 412, 468, 468, 481, 481, 542, 542, 556, 556, 610, 610, 625, 625]}, "(0, 0, ζ)": {"ζ = 0": [0, 0, 0, 37, 43, 62, 70, 72, 79, 111, 116, 132, 134, 140, 146, 149, 154, 155, 159, 160, 168, 177, 182, 187, 188, 194, 200, 224, 230, 242, 243, 248, 254, 259, 274, 276, 280, 284, 302, 304, 373, 443, 456, 468, 471, 533, 534, 553, 554, 561, 570, 612, 629, 631], "ζ = 1/4*": [22, 24, 36, 41, 51, 62, 70, 76, 89, 110, 115, 127, 132, 137, 141, 145, 151, 155, 159, 161, 168, 174, 182, 189, 192, 198, 204, 220, 233, 243, 245, 249, 253, 259, 270, 275, 282, 286, 298, 306, 374, 440, 462, 468, 475, 526, 534, 536, 555, 557, 588, 614, 625, 633], "ζ = 1/2": [32, 37, 38, 42, 56, 64, 75, 88, 106, 109, 111, 119, 123, 131, 139, 140, 151, 153, 159, 160, 169, 175, 179, 192, 197, 197, 211, 214, 232, 245, 250, 250, 251, 258, 264, 274, 287, 288, 292, 307, 374, 438, 466, 468, 493, 498, 534, 534, 556, 557, 598, 613, 629, 629]}}, "density_of_states": {"bin_width_cm-1": 40, "percent_of_modes": [1, 8, 12, 14, 12, 9, 10, 7, 0, 1, 2, 5, 3, 8, 1, 6, 0]}, "mean_frequency_cm-1": 264, "mean_frequency_by_element_cm-1": {"Eu": 147, "Sn": 229, "F": 286}, "debye_temperature_of_the_mean_frequency_K": 507, "widest_gap_cm-1": 64, "branch_groups": [{"branches": 40, "range_cm-1": [0, 309], "kinetic_energy_percent": {"F": 73, "Eu": 15, "Sn": 12}}, {"branches": 2, "range_cm-1": [373, 445], "kinetic_energy_percent": {"F": 96}}, {"branches": 8, "range_cm-1": [456, 561], "kinetic_energy_percent": {"F": 91}}, {"branches": 4, "range_cm-1": [567, 645], "kinetic_energy_percent": {"F": 92}}], "zero_point_energy_meV_per_atom": 49.1, "vibrational_free_energy_meV_per_atom": {"50 K": 49, "100 K": 46, "200 K": 32, "298 K": 8, "600 K": -102, "1000 K": -307}, "vibrational_entropy_J_per_K_mol_atoms": {"50 K": 2.6, "100 K": 8.3, "200 K": 18.8, "298 K": 26.7, "600 K": 42.6, "1000 K": 55.0}, "isochoric_heat_capacity_J_per_K_mol_atoms": {"50 K": 5.2, "100 K": 11.7, "200 K": 18.3, "298 K": 21.2, "600 K": 23.8, "1000 K": 24.5}, "isochoric_specific_heat_at_298_K_J_per_g_K": 0.472, "mean_on_site_force_constant_N_per_m": {"Eu": 246, "Sn": 568, "F": 126}, "rms_displacement_along_one_axis_at_298_K_Å": {"Eu": 0.077, "Sn": 0.077, "F": 0.14}, "rms_displacement_along_one_axis_at_0_K_Å": {"Eu": 0.032, "Sn": 0.033, "F": 0.07}, "rms_displacement_by_axis_at_298_K_Å": {"Eu": {"a": 0.079, "b": 0.078, "c": 0.076}, "Sn": {"a": 0.077, "b": 0.08, "c": 0.073}, "F": {"a": 0.146, "b": 0.152, "c": 0.121}}}, "structure": {"cell": {"a": 6.092, "b": 5.708, "c": 8.239, "beta": 102.32}, "sites": [["Eu", "2a", 0.1575, 0, 0.1887], ["Sn", "2a", 0.3109, -0.0099, 0.7253], ["F", "2a", 0.0567, 0.2078, 0.7111], ["F", "2a", 0.0475, 0.3139, 0.0267], ["F", "2a", 0.1114, 0.7131, 0.7074], ["F", "2a", 0.2634, -0.0009, 0.4822], ["F", "2a", 0.3655, -0.0135, 0.9693], ["F", "2a", 0.4641, 0.7436, 0.2609], ["F", "2a", 0.4403, 0.2684, 0.2692]], "relaxed_in": "r²SCAN", "starting_structure": "a measured one from the Crystallography Open Database"}, "ground_state": {"method": "r²SCAN", "program": "dft", "energy_above_hull_meV_per_atom": 8, "magnetic_order": "ferromagnetic", "kind_of_order_is_decided_in_this_method": false}, "notes_on_the_results": {"notes": ["The zone's boundary is listed only where a wave doubles the cell. The softest mode there has 79% of its kinetic energy on F and 14% on Eu. F moves furthest.", "The forces are those of its calculated ferromagnetic order at 0 K.", "The remaining notes are on the crystal's structure and ground state.", "The crystal lies 8 meV per atom above another structure of this formula, one from the Materials Project in space group P2_1/c.", "Its Eu has a moment of about 6 μB, which marks it as trivalent, or nearly so. The real trivalent ion has no moment in its ground state, since its orbital moment, which is left out here, cancels its spin. r²SCAN also puts its one empty majority-spin 4f level at or just above the Fermi level, which closes any real gap or makes it far too narrow.", "The magnetic order is undecided, since the lowest states are too close to rank with confidence."]}, "run_times": {"this_property": ["r²SCAN single point, 244 runs (spin-polarised): from 38 s (18 atoms, 192 k-points) to 6.8 min (36 atoms, 96 k-points) on 16 vCPUs, summing to 11 h.", "PBEsol+U single point, 4 runs (18 atoms, spin-polarised): from 15 s (18 k-points, light settings) to 75 s (36 k-points) on 4 vCPUs (Intel Xeon), summing to 2.6 min.", "PBEsol+U single point (18 atoms, 150 k-points, spin-polarised): 24 s on 16 vCPUs (AMD EPYC).", "PBEsol+U search for the lowest filling of the orbitals, 2 runs (18 atoms, 12 k-points, spin-polarised, light settings): 1.7 to 2.5 min each on 4 vCPUs (Intel Xeon).", "PBEsol+U relaxation (18 atoms, 36 k-points, spin-polarised, 7 steps): 48 s on 16 vCPUs (Intel Xeon).", "PBEsol+U single point with band energies, 2 runs (18 atoms, 150 k-points, spin-polarised): 28 s (bands at 5 k-points) and 79 s (bands at 99 k-points) on 16 vCPUs (Intel Xeon).", "PBEsol+U DFPT permittivity and Born charges with their ground state (18 atoms, 36 k-points, spin-polarised): 3.0 min on 16 vCPUs (AMD EPYC).", "phonopy, phonon spectrum and thermal properties from given force constants (18 atoms): 5 s on 4 vCPUs (AMD EPYC).", "phonopy, phonon density of states from given force constants (18 atoms): 3 s on 4 vCPUs (AMD EPYC).", "phonopy, phonon dispersion from given force constants (18 atoms): 2 s on 4 vCPUs (AMD EPYC).", "Together these used 173 vCPU-hours."]}}